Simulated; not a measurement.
{"formula": "KLiTe", "space_group": "P4/nmm", "property": "Seebeck coefficient against doping and temperature", "of": {"carriers": "holes"}, "method": {"name": "Boltzmann equation at a constant relaxation time, on r²SCAN's bands with spin–orbit coupling and without rVV10", "program": "The DFT code and BoltzTraP2 26.3.1", "known_error": "In our only tests with gaps over 1 eV in r²SCAN, on three oxides and TiCoSb, whose gaps reach 2.2 eV, it fell short of all 14 measured coefficients, typically by a third."}, "notes": ["BoltzTraP2 interpolated the bands from 72 k-points that symmetry leaves distinct, and misses further points near the edges by about 1 meV.", "Each mass is that of one parabolic band with as many holes and the same conductivity or Seebeck coefficient.", "While one sign of carrier conducts, the coefficient depends on how the relaxation time changes with energy, and not on its length. The second set of values has scattering in proportion to the density of states, which in doped crystals missed measurements by more, nearly always falling short, and sometimes had the wrong sign.", "Doping only moves the Fermi level in the static crystal's bands, which is crude at 10²¹ per cm³. Phonon drag and polarons are left out, and whether the crystal can be so doped or so heated isn't calculated.", "The remaining notes are on the crystal's structure and ground state.", "The gap in r²SCAN+rVV10 is typically 20 to 30% too narrow, by our tests.", "With spin–orbit coupling a gap in r²SCAN+rVV10 is usually too narrow, so it needn't be nearer the real one than the gap without."], "caution": "Some of these results are doubtful; see the notes after them.", "values": {"net_doping_per_cm3": [1e+18, 1e+19, 1e+20, 1e+21], "seebeck_coefficient_microvolt_per_K": {"300 K": [540, 342, 150, 53], "600 K": [629, 431, 239, 100], "900 K": [696, 498, 304, 141]}, "seebeck_coefficient_with_scattering_by_density_of_states_microvolt_per_K": {"300 K": [504, 307, 114, 8], "600 K": [574, 376, 180, 33], "900 K": [627, 429, 233, 68]}, "seebeck_coefficient_by_axis_microvolt_per_K": {"a": {"300 K": [539, 341, 149, 48], "600 K": [625, 427, 235, 96], "900 K": [692, 494, 300, 140]}, "c": {"300 K": [705, 516, 375, 122], "600 K": [808, 609, 403, 152], "900 K": [792, 594, 391, 165]}}, "conductivity_over_relaxation_time_1e18_per_ohm_m_s": {"300 K": [0.029, 0.29, 2.7, 14], "600 K": [0.021, 0.21, 2.0, 13], "900 K": [0.016, 0.16, 1.6, 12]}, "conductivity_over_relaxation_time_by_axis_1e18_per_ohm_m_s": {"a": {"300 K": [0.044, 0.44, 4.0, 19], "600 K": [0.031, 0.31, 2.9, 19], "900 K": [0.024, 0.24, 2.3, 17]}, "c": {"300 K": [0.00034, 0.0034, 0.041, 2.9], "600 K": [0.0013, 0.013, 0.15, 2.8], "900 K": [0.0019, 0.019, 0.2, 2.5]}}, "fermi_level_below_the_valence_band_top_eV": {"300 K": [-0.11, -0.05, 0.03, 0.18], "600 K": [-0.27, -0.15, -0.02, 0.16], "900 K": [-0.46, -0.28, -0.1, 0.13]}, "conductivity_mass_in_electron_masses": {"300 K": [0.96, 0.97, 1.1, 2.0], "600 K": [1.3, 1.3, 1.4, 2.1], "900 K": [1.7, 1.7, 1.8, 2.3]}, "seebeck_mass_in_electron_masses": {"300 K": [1.4, 1.4, 1.3, 1.8], "600 K": [1.4, 1.4, 1.4, 1.8], "900 K": [1.6, 1.6, 1.6, 1.9]}, "highest_power_factor_over_relaxation_time_1e10_W_per_m_K2_s": {"300 K": 6.1, "600 K": 13, "900 K": 25}, "doping_at_that_power_factor_per_cm3": {"300 K": 7e+19, "600 K": 1e+21, "900 K": 1e+21}, "seebeck_coefficient_at_that_power_factor_microvolt_per_K": {"300 K": 174, "600 K": 102, "900 K": 141}, "gap_of_these_bands_eV": 2.94}, "structure": {"origin_choice": 2, "cell": {"a": 4.806, "c": 7.647}, "sites": [["K", "2c", 0.25, 0.25, 0.3355], ["Li", "2a", 0.75, 0.25, 0], ["Te", "2c", 0.25, 0.25, 0.7999]], "relaxed_in": "r²SCAN+rVV10", "starting_structure": "a measured one from the Crystallography Open Database"}, "ground_state": {"method": "r²SCAN+rVV10", "program": "dft", "energy_above_hull_meV_per_atom": 0, "magnetic_order": "none"}, "notes_on_the_results": {"notes": ["The bands have a gap of 2.94 eV, against a gap of 3.18 eV without spin–orbit coupling.", "Within 0.3 eV of their top, the valence bands have maxima at Γ (one valley) and at Γ (one valley, 0.15 eV lower).", "The values without an axis are for grains of all orientations side by side. It can conduct under 5% as well along c as it does at best, so the coefficient there is of little use.", "The highest power factor is sought among the dopings of 10¹⁷ to 10²¹ per cm³ that give the coefficient the carriers' own sign, and leave the Fermi level within 0.5 eV of the gap. At 900 K it is still rising at one of those limits.", "The remaining notes are on the crystal's structure and ground state.", "Learned potentials relaxed some other structures of this formula and put them higher, and DFT didn't calculate them, so one may still be lower."]}, "run_times": {"this_property": ["r²SCAN single point, 2 runs (6 atoms): 5 s (75 k-points) and 6 s (216 k-points) on 4 vCPUs (Intel Xeon).", "r²SCAN single point with band energies, 2 runs (6 atoms, 75 k-points): 5 s (bands at 11 k-points) and 7 s (bands at 58 k-points) on 4 vCPUs (Intel Xeon).", "r²SCAN+SOC single point with band energies, 2 runs (6 atoms, 75 k-points): 7 s (bands at 43 k-points) and 8 s (bands at 32 k-points) on 16 vCPUs (Intel Xeon).", "r²SCAN+SOC single point with band energies (6 atoms, 75 k-points, bands at 21 k-points): 13 s on 4 vCPUs (Intel Xeon).", "BoltzTraP2, band interpolation and Boltzmann transport (6 atoms, 8 bands, 72 irreducible k-points): 4 s on 4 vCPUs (Intel Xeon).", "BoltzTraP2, band interpolation and search for valleys (6 atoms, 8 bands, 72 irreducible k-points): 3 s on 4 vCPUs (Intel Xeon).", "Together these used 6.9 vCPU-minutes."]}}